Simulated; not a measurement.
{"formula": "Ti2Be17", "space_group": "R-3m", "property": "Seebeck coefficient against doping and temperature", "of": {"carriers": "holes"}, "method": {"name": "Boltzmann equation at a constant relaxation time, on HSE06's bands with spin–orbit coupling, as our own script fitted them to its levels and r²SCAN's", "program": "The DFT code and BoltzTraP2 26.3.1", "known_error": "In our tests on five undoped semimetals at 300 K, it had the wrong sign in two, and missed the measured coefficients by 8 to 79 μV/K, while it gave another, Fe₂VAl, a false gap of about 1 eV. In later tests with the DFT code on ScAs and WSi₂, whose bands overlap by over 1 eV, it had the right signs, and missed their small coefficients by up to 7 μV/K. Our only test on a doped crystal whose bands overlap by over 0.1 eV in r²SCAN was Cu₃SbSe₄, which is really a semiconductor, and there it missed measured coefficients by up to 370 μV/K."}, "notes": ["Each mass is that of one parabolic band with as many holes and the same conductivity or Seebeck coefficient. Those are of the holes alone, and count the undoped crystal's own among them.", "The values without an axis are for grains of all orientations side by side.", "While one sign of carrier conducts, the coefficient depends on how the relaxation time changes with energy, and not on its length. The second set of values has scattering in proportion to the density of states, which in doped crystals missed measurements by more, nearly always falling short, and sometimes had the wrong sign. Among undoped semimetals it had the measured sign in CoSi, NbP, NbAs, TaAs and ScAs, but on r²SCAN's bands not in Fe₂VAl.", "Doping only moves the Fermi level in the static crystal's bands, which is crude at 10²¹ per cm³. Phonon drag and polarons are left out, and whether the crystal can be so doped or so heated isn't calculated."], "caution": "Some of these results are doubtful; see the notes after them.", "structure": {"cell": {"a": 7.332, "c": 10.73}, "sites": [["Ti", "6c", 0, 0, 0.3362], ["Be", "6c", 0, 0, 0.0988], ["Be", "9d", 0.5, 0, 0.5], ["Be", "18f", 0.2951, 0, 0], ["Be", "18h", 0.1645, 0.8355, 0.4889]], "relaxed_in": "r²SCAN", "starting_structure": "a calculated one from the Materials Project"}, "values": {"seebeck_coefficient_microvolt_per_K": null}, "ground_state": {"method": "r²SCAN", "program": "dft", "energy_above_hull_meV_per_atom": 0, "magnetic_order": "none"}, "notes_on_the_results": {"notes": ["The interpolation misses further points by about 14 meV, which is more than our check allows. So the figures are only a guide, and aren't counted as this crystal's values.", "The bands are r²SCAN's, corrected by a fit to HSE06's own levels at 65 k-points. Near the edges the fit misses a point that is left out of it by about 12 meV, on average.", "The bands have an overlap of 1.12 eV, against an overlap of 0.97 eV in r²SCAN with spin–orbit coupling. A narrow gap or an overlap can change much with the method, and these results with it.", "Within 0.3 eV of their top, the valence bands have maxima at a point near k = (0.08, 0.46, 1) (6 valleys). Here k is in the reciprocal axes of the conventional cell. Valleys with a barrier of under 15 meV between them count as one.", "BoltzTraP2 interpolated the bands from 750 k-points that symmetry leaves distinct, and misses further points in and around the overlap by about 14 meV.", "If the real crystal has a gap, even HSE06 may leave it too narrow or closed, since the structure was relaxed without one, which can move the bonds that set it.", "The undoped crystal's own electrons and holes change the coefficient by 10 μV/K or more up to 10²¹ per cm³ at 300 K, up to 10²¹ at 600 K and up to 10²¹ at 900 K, and the second set's often at heavier doping and lower temperature too. Those values hang on the overlap, and on giving electrons and holes the same relaxation time.", "The undoped values hang on the overlap, and the coefficient above all on the assumption that electrons and holes have the same relaxation time.", "The highest power factor is sought among the dopings of 10¹⁷ to 10²¹ per cm³ that give the coefficient the carriers' own sign, and leave the Fermi level within 0.5 eV of the overlap. At 300, 600 and 900 K its coefficient is under 100 μV/K in size, so the carriers' own conduction of heat would leave a poor thermoelectric."]}, "run_times": {"this_property": ["r²SCAN+SOC single point with band energies, 11 runs (19 atoms, 400 k-points): from 11 s (bands at 10 k-points) to 24 s (bands at 134 k-points) on 16 vCPUs (AMD EPYC), summing to 3.3 min.", "Gaussian-process model of a hybrid's correction to the bands, 4 runs: 1 to 2 s each on 4 vCPUs (AMD EPYC), summing to 7 s.", "HSE06+SOC single point with band energies, 3 runs (19 atoms, 50 k-points, light settings): from 85 s (bands at 17 k-points) to 2.0 min (bands at 21 k-points) on 16 vCPUs (AMD EPYC), summing to 5.0 min.", "BoltzTraP2, band interpolation and Boltzmann transport (19 atoms, 11 bands, 750 irreducible k-points): 29 s on 4 vCPUs (AMD EPYC).", "BoltzTraP2, band interpolation and search for valleys (19 atoms, 11 bands, 750 irreducible k-points): 21 s on 4 vCPUs (AMD EPYC).", "Together these used 2.3 vCPU-hours."]}}